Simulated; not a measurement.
{"formula": "BaSrPtZn", "space_group": "R3m", "property": "optical response and colour of a metal", "method": {"name": "r²SCAN+rVV10", "program": "dft", "known_error": "In our tests on 21 metals, its reflectance near 633 nm missed the measured one by 4 percentage points in the median, but by 19 to 28 in copper, TiN and AuAl₂, and in an earlier test by 38 in VN."}, "notes": ["The spectrum is that of independent particles, without local fields or spin–orbit coupling. The free electrons' damping isn't calculated, but taken as 0.1 eV. The transitions between bands are smeared by 0.1 eV, and their lifetimes, which would smooth peaks and dips, are left out.", "A reflectance is a flat surface's at normal incidence, and the colour is that of its mirror reflection in daylight. They and ε are means over polarisations. The film is free-standing and has that mean ε, and the sunlight is AM1.5G. The sphere is far smaller than the wavelength, and a value for a range is a mean over photon energy. The dip is the lowest clear local minimum from 390 to 750 nm, and its place is only rough.", "Local fields would change ε most for light polarised perpendicular to its layers.", "The lowest plasmon is taken as the first energy at which ε₁ rises through zero with an ε₂ under 2, or under 5 if that zero is sharp. The strongest peak of energy loss can lie far higher."], "values": {"unscreened_plasma_energy_of_free_electrons_eV": 2.69, "polarisation_of_plasmon_and_onset": "along c", "lowest_plasmon_eV": 2.81, "interband_onset_eV": null, "width_of_clear_window_above_plasmon_eV": 0.0, "reflectance_percent": {"450 nm": 52, "550 nm": 48, "633 nm": 59, "650 nm": 58}, "permittivity_at_633_nm": {"ε1": -7.2, "ε2": 9.6}, "dip_in_reflectance": {"wavelength_nm": 410, "reflectance_percent": 26}, "interband_ε2": {"0.5 eV": 79, "0.75 eV": 51, "1 eV": 24, "1.25 eV": 15, "1.5 eV": 14, "2 eV": 8.4, "3 eV": 3.3, "5 eV": 2.5}, "plasmonic_quality_−ε1/ε2_at_633_nm": 0.75, "colour_CIELAB": {"L*": 76, "a*": 6, "b*": 3, "C*": 7}, "sunlight_absorbed_by_an_opaque_piece_percent": 42, "daylight_through_a_10_nm_film_percent": 49, "width_of_hyperbolic_range_eV": 0.0, "absorption_of_a_small_sphere_in_water_um2_per_um3": {"400 to 700 nm": 38, "700 to 1350 nm": 9.6}, "mean_interband_ε2_from_800_to_2500_nm": 34}, "structure": {"cell": {"a": 4.448, "c": 24.204}, "sites": [["Ba", "3a", 0, 0, 0], ["Sr", "3a", 0, 0, 0.1686], ["Pt", "3a", 0, 0, 0.7548], ["Zn", "3a", 0, 0, 0.4219]], "relaxed_in": "r²SCAN+rVV10", "starting_structure": "a calculated one from the Alexandria database"}, "ground_state": {"method": "r²SCAN+rVV10", "program": "dft", "energy_above_hull_meV_per_atom": 0, "magnetic_order": "none"}, "notes_on_the_results": {"notes": ["The plasmon is given for light polarised along c, since no other principal axis has a lower one. That polarisation's ε₁ first rises through zero at 0.32 eV, but with an ε₂ of 57 that is too damped to count as a plasmon. The lowest zero that is sharp, or has little loss, is the plasmon at 2.81 eV. By axis, the lowest plasmons are: 6.49 eV (a zero at 0.37 eV is too damped) across c and 2.81 eV (a zero at 0.32 eV is too damped) along c.", "Up to 8 eV, the mean ε₂ of the transitions between bands has local peaks of 80 at 0.5 eV and 6.3 at 4.0 eV. For light polarised along c, the ε₂ of the transitions between bands is already over 1 at 0.3 eV, the lowest energy that is looked at, so no onset is given. It is over 1 at the plasmon, so no clear window, in which it would stay under 1, opens there.", "At 633 nm, by axis, ε is −9.6 + 12i across c and −2.5 + 5.6i along c. Depending on the polarisation, it reflects 66% across c and 45% along c, a contrast of 21 points.", "Between 0.5 and 5 eV, a small sphere of it in water absorbs with its most prominent peak at 4.98 eV, where its cross-section for each volume is 118 μm² per μm³ and ε is −1.6 + 2.5i for the polarisation that absorbs most. The sphere's plasmon needs ε₁ near −3.5 and a small ε₂.", "From 5.09 eV to 6.48 eV, ε₁ is negative for one polarisation and positive for another, and that is the widest of several such stretches. But to count as hyperbolic it has to be larger in size than ε₂ in both, and no such range is 0.05 eV wide. Within that stretch it comes nearest at 5.41 eV, where ε is −1.1 + 1.8i across c and 1.4 + 2.2i along c."]}, "run_times": {"this_property": ["r²SCAN+rVV10 single point with independent-particle optics (4 atoms, 500 k-points, 53 empty bands): 29 min on 4 vCPUs (AMD EPYC)."]}}